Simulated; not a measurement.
{"material": "P6₃/mmc Hf(0001) on Im-3m K(110)", "family": "joints between two conductors", "design": {"substrate": "K", "film": "Hf", "fit": 1}, "method": "One abrupt interface between two stoichiometric slabs in vacuum, at 0 K, with the film strained to the substrate. Indices are on the axes of each space group's standard setting. Each crystal was relaxed beforehand in r²SCAN+rVV10 in VASP. The learned potential PET-MAD ranked its faces and endings, and with D3 chose the arrangement, and but for magnetic metals and some other magnets set the film's thinning and inner displacements and each slab's far face, which DFT holds as they are. r²SCAN+rVV10 in our DFT code (PAW, 480 eV, dipole correction) relaxed up to 6 Å on each side of the interface, and the same atoms of each slab alone, for up to three pairs of endings. The values are those of the pair with the highest work of separation less the cost of its two cuts, which is the potential's less what the bare slabs gain in DFT.", "check_against_measurements": {"summary": "The works were compared with published values for 30 pairs. The 6 pairs of solid elements, whose values rest on estimated surface energies, were 0.27 J/m² off (root mean square), but the 24 of a metal on a carbide, nitride or boride, mostly measured as liquid drops and then raised by 28% (the median by which the solid metals' calculated surface energies exceed their liquids' measured surface tensions), were 1.3 J/m² too high on average, and their differences hardly beat predicting none (1.15 against 1.26 J/m²). The work functions of 41 faces, nearly all of elements, were 0.31 eV off, and 0.11 eV too low on average. Works between other compounds, and the distance, are unchecked. About a fifth of the library was added after this comparison: most of its magnets, ordered alloys and semimetals, every crystal of over 24 atoms, and those with Pr, Nd or a noble gas.", "properties": {"work of separation": {"bar": "missed, with an error in a change of 1.18 J/m², against a bar of 0.45 and 1.44 for predicting no change", "least_change_taken_as_resolved": "1.45 J/m²"}, "contact potential": {"bar": "missed, with an error in a change of 0.41 eV, against a bar of 0.30 and 0.82 for predicting no change", "least_change_taken_as_resolved": "0.45 eV"}}}, "warnings": ["Nothing tests how far the two crystals would react in time, or whether this interface could be grown. Other faces, endings or oxygen contents can give very different values."], "substrate": {"formula": "K", "space_group": "Im-3m", "lattice_lengths_A": [5.304, 5.304, 5.304], "face": "(110)", "cells_in_the_ending": 1, "outer_planes_before_relaxing": "K, K at 3.8 Å", "bare_work_function_eV": 2.42}, "film": {"formula": "Hf", "space_group": "P6_3/mmc", "lattice_lengths_A": [3.183, 3.183, 5.022], "face": "(0001)", "cells_in_the_ending": 1, "outer_planes_before_relaxing": "Hf, Hf at 2.5 Å", "note": "The lattice lengths are the unstrained crystal's, and the bare levels the strained film's.", "bare_work_function_eV": 4.67}, "fit": "7 cells of Hf(0001) on 3 of K(110), with [1-100] along [001], in 59.7 Å² and 47 atoms; the film is strained by +1.0% and −3.8% in the plane and +0.4% along its normal", "values": {"work_of_separation_J_per_m2": 1.03, "shortest_distance_across_A": 3.46, "contact_potential_eV": 2.25}, "standard_errors": {}, "definitions": {"work_of_separation_J_per_m2": "The energy to part the interface into two relaxed slabs, with the film still strained.", "shortest_distance_across_A": "The shortest distance between an atom of the substrate and one of the film.", "contact_potential_eV": "The film's work function less the substrate's, on the bare faces that join."}, "search": ["the learned potential PET-MAD, with D3's dispersion, relaxed 32 placings, and has a work of separation of 0.91 J/m² for this one", "Hf ends, before relaxing and in one cell of its face, in Hf, Hf at 2.5 Å"], "other_endings": [], "bonding": "shortest distance across 3.46 Å (Hf–K, the film's atom first); contacts within 1.17 times their covalent radii and 0.7 Å of both atoms' shortest: Hf–K 10.1 per nm² at 3.46–4.29 Å", "structure": {"cell_A": [[3.062, 4.331, 0.0], [-10.718, 4.331, 0.0], [0.0, 0.0, 38.4]], "symbols": "K K K K K K K K K K K K Hf Hf Hf Hf Hf Hf Hf Hf Hf Hf Hf Hf Hf Hf Hf Hf Hf Hf Hf Hf Hf Hf Hf Hf Hf Hf Hf Hf Hf Hf Hf Hf Hf Hf Hf", "substrate_atoms": 12, "positions_from_the_learned_potential_A": [[-4.59, 6.49, 6.93], [-6.12, 4.33, 10.67], [-4.6, 6.53, 14.39], [-5.87, 4.23, 18.15], [-9.19, 6.49, 6.93], [3.06, 4.33, 10.67], [1.53, 2.19, 14.37], [-7.51, 8.6, 18.15], [-3.06, 2.16, 6.93], [-1.53, 4.33, 10.67], [-3.07, 2.2, 14.35], [-1.32, 4.29, 18.08], [-2.53, 5.21, 31.47], [-0.75, 4.95, 29.04], [-2.53, 5.22, 26.47], [-0.74, 4.97, 23.89], [-2.54, 5.2, 21.44], [-5.16, 7.07, 31.47], [-3.37, 6.81, 29.04], [-5.16, 7.07, 26.47], [-3.38, 6.81, 23.91], [-5.17, 7.06, 21.39], [-5.38, 3.97, 31.47], [-3.59, 3.72, 29.04], [-5.38, 3.98, 26.47], [-3.58, 3.71, 23.91], [-5.37, 3.96, 21.5], [-0.13, 0.26, 31.47], [-9.06, 4.34, 29.04], [-0.13, 0.27, 26.47], [-9.04, 4.34, 23.91], [-0.14, 0.25, 21.51], [-8.0, 5.83, 31.47], [-6.22, 5.57, 29.04], [-8.0, 5.84, 26.47], [-6.22, 5.59, 23.9], [-8.01, 5.82, 21.39], [-2.75, 2.12, 31.47], [-0.97, 1.86, 29.04], [-2.75, 2.12, 26.47], [-0.98, 1.88, 23.91], [-2.75, 2.11, 21.36], [0.09, 3.35, 31.47], [1.88, 3.1, 29.04], [0.09, 3.36, 26.47], [1.87, 3.09, 23.91], [0.09, 3.34, 21.43]], "relaxed_positions_A": [[-4.59, 6.49, 6.93], [-6.12, 4.33, 10.67], [-4.59, 6.52, 14.32], [-5.91, 4.27, 18.15], [-9.19, 6.49, 6.93], [3.06, 4.33, 10.67], [1.53, 2.19, 14.32], [-7.48, 8.6, 18.15], [-3.06, 2.16, 6.93], [-1.53, 4.33, 10.67], [-3.06, 2.19, 14.31], [-1.32, 4.29, 18.13], [-2.52, 5.23, 31.5], [-0.73, 4.97, 29.06], [-2.51, 5.24, 26.49], [-0.75, 4.96, 23.9], [-2.56, 5.21, 21.52], [-5.14, 7.08, 31.5], [-3.35, 6.83, 29.06], [-5.14, 7.09, 26.49], [-3.41, 6.79, 23.93], [-5.17, 7.07, 21.47], [-5.36, 3.99, 31.5], [-3.57, 3.74, 29.06], [-5.36, 4.0, 26.49], [-3.58, 3.69, 23.93], [-5.37, 3.96, 21.58], [-0.11, 0.28, 31.5], [-9.04, 4.35, 29.06], [-0.11, 0.29, 26.49], [-9.04, 4.32, 23.92], [-0.14, 0.27, 21.59], [-7.99, 5.85, 31.5], [-6.2, 5.59, 29.06], [-7.98, 5.86, 26.49], [-6.24, 5.59, 23.92], [-8.0, 5.82, 21.47], [-2.74, 2.14, 31.5], [-0.95, 1.88, 29.06], [-2.73, 2.14, 26.49], [-1.0, 1.87, 23.93], [-2.75, 2.12, 21.46], [0.11, 3.37, 31.5], [1.9, 3.12, 29.06], [0.11, 3.38, 26.49], [1.86, 3.06, 23.93], [0.1, 3.33, 21.51]], "largest_force_eV_per_A": 0.017}, "run_times": ["structure search with the learned potential PET-MAD and D3 (47 atoms): 60 s on 16 vCPUs (AMD EPYC).", "r²SCAN+rVV10 relaxation of a slab in our DFT code, 2 runs (12 to 47 atoms): 33 to 761 s each on 16 vCPUs (AMD EPYC).", "r²SCAN+rVV10 single point of a slab in our DFT code, 2 runs (12 to 47 atoms): 29 to 604 s each on 16 vCPUs (AMD EPYC, Intel Xeon).", "r²SCAN+rVV10 relaxation of a slab in our DFT code (35 atoms): 79 s on 16 vCPUs (AMD EPYC).", "r²SCAN+rVV10 single point of a slab in our DFT code (35 atoms): 89 s on 16 vCPUs (AMD EPYC)."]}